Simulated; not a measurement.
{"formula": "K2DyBiS4", "space_group": "P2/m", "property": "relaxed structure and formation energy", "method": {"name": "r²SCAN+rVV10", "program": "Our DFT code, and our DFT code for spin–orbit coupling"}, "notes": ["A learned potential took the relaxation's first steps, and DFT finished it. No distortion of lower symmetry was looked for, except any that an order of spins or orbitals brings, so the crystal may be unstable against one.", "The values with spin–orbit coupling rest on a further run, with no atom moved. All the others leave it out. In our tests on four compounds of Pb, formation energies lay 0.12 eV per atom below measured enthalpies on average without the coupling, and 0.03 below with it.", "The hull is built from a list of measured and predicted phases of these elements, in the same method. Most of those were relaxed by a learned potential and then loosely by DFT, which in a few left the potential's cell as it was.", "A label such as K1 counts that element's sites, in the structure's order.", "Our list of phases has no other structure of this formula, so none was compared.", "Dy is calculated as trivalent, with its 4f electrons held in the core, so their moment and levels are left out. Its PAW file is pslibrary's, regenerated with an added f projector that was set by agreement with VASP.", "Without spin–orbit coupling, the gap in r²SCAN+rVV10 of a compound of Pb, Bi or Po can be far wider than the real one, as it is in PbTe and Bi₂Te₃.", "With spin–orbit coupling a gap in r²SCAN+rVV10 is usually too narrow, so it needn't be nearer the real one than the gap without."], "values": {"formation_energy_eV_per_atom": -1.579, "energy_above_hull_meV_per_atom": 1, "band_gap_eV": 2.48, "gap_is_direct": false, "least_direct_gap_eV": 2.61, "density_g_per_cm3": 4.6, "volume_Å3_per_atom": 26.09, "magnetic_order_without_4f_moments": "none", "formation_energy_with_spin_orbit_eV_per_atom": -1.532, "band_gap_with_spin_orbit_eV": 1.95, "least_direct_gap_with_spin_orbit_eV": 2.03, "dimensions_of_bonding": 3, "is_polar": false, "nearest_neighbours_Å": {"Dy–S": 2.76, "Bi–S": 2.83, "K–S": 3.14}, "neighbours": {"K1": "6 S at 3.14 Å [KS₆ octahedron, angles 79 to 101°]", "K2": "6 S at 3.20 Å [KS₆ octahedron, angles 79 to 101°]", "Dy": "6 S (2 at 2.76 and 4 at 2.77 Å) [DyS₆ octahedron, angles 86 to 94°]", "Bi": "6 S at 2.83 Å [BiS₆ octahedron, angles 85 to 95°]", "S1": "2 Dy at 2.77 Å, 1 Bi at 2.83 Å and 3 K (1 at 3.14 and 2 at 3.20 Å)", "S2": "1 Dy at 2.76 Å, 2 Bi at 2.83 Å and 3 K (2 at 3.14 and 1 at 3.20 Å)"}, "lowest_mixture_of_other_formulas": [{"formula": "K3Dy2BiS6", "space_group": "C2/m", "share_of_atoms": 0.75, "formation_energy_eV_per_atom": -1.788, "structure_is_from": "Alexandria"}, {"formula": "KBiS2", "space_group": "R-3m", "share_of_atoms": 0.25, "formation_energy_eV_per_atom": -0.952, "structure_is_from": "the Materials Project"}], "energy_above_that_mixture_meV_per_atom": 1}, "structure": {"cell": {"a": 7.073, "b": 4.055, "c": 7.638, "beta": 107.71}, "sites": [["K", "1a", 0, 0, 0], ["K", "1e", 0.5, 0.5, 0], ["Dy", "1f", 0, 0.5, 0.5], ["Bi", "1g", 0.5, 0, 0.5], ["S", "2m", 0.2283, 0, 0.7059], ["S", "2n", 0.2553, 0.5, 0.2894]], "relaxed_in": "r²SCAN+rVV10", "before_relaxation": {"source": "a calculated one from the Alexandria database", "space_group": "P2/m", "cell": {"a": 7.142, "b": 4.101, "c": 7.749, "beta": 107.68}, "sites": [["K", "1a", 0, 0, 0], ["K", "1e", 0.5, 0.5, 0], ["Dy", "1f", 0, 0.5, 0.5], ["Bi", "1g", 0.5, 0, 0.5], ["S", "2m", 0.227, 0, 0.7031], ["S", "2n", 0.2558, 0.5, 0.2922]]}}, "notes_on_the_results": {"notes": ["Through its 6 S, Dy shares edges with 2 Dy and 4 Bi. Through its 6 S, Bi shares edges with 4 Dy and 2 Bi. That count leaves out K.", "The formation energy is relative to bcc K, hcp Dy (with weak ferromagnetic 5d moments in r²SCAN+rVV10; another order or stacking of that metal may lie slightly lower), rhombohedral Bi and orthorhombic S₈.", "Formation energies here have false steps from one lanthanide to the next. The energy above the hull mostly cancels these steps. These calculations overstate the lanthanides' contraction. In our r²SCAN tests against measured cells, insulators' volumes were typically 2% too large with Pr or Nd and 1 to 2% too small with Dy to Tm, against 0.5% too large with Y, La or Lu.", "No moments survive from a start with parallel spins.", "The band gap is indirect, from the zone-boundary point k = (0.5, 0, 0) to the zone-boundary point k = (0, 0, 0.5). The least direct gap lies at the zone-boundary point k = (0.5, 0, 0). Here k is in the reciprocal axes of the conventional cell.", "The earlier builds can't add it with PAW files that hold 4f electrons in the core. The two runs' gaps are 1.95 eV with the coupling and 2.48 eV without it, and the gap that is given adds that change to the ground state's own."], "on_the_method": {"known_error": "On compounds with a large volume per atom in our tests, it missed measured formation enthalpies by 0.06 eV per atom and volumes by 1.7% on average. Its competing phases and elements may have used any of our builds. Put on one zero, their energies agreed within 0.13 meV per atom in nine of ten, but about one magnetic run in fifty ended in another state."}}, "run_times": {"relaxation_and_ground_state": ["The learned potential PET-OMat, first guess at the structure, which DFT may not use (8 atoms): 5 s on 4 vCPUs (AMD EPYC).", "Our DFT code, r²SCAN+rVV10 single point, 2 runs (8 atoms): 7 s (48 k-points, spin-polarised) and 14 s (200 k-points) on 4 vCPUs (AMD EPYC).", "Our DFT code, r²SCAN+rVV10 relaxation (8 atoms, 48 k-points, 5 steps): 11 s on 4 vCPUs (Intel Xeon).", "Our DFT code, r²SCAN+rVV10 single point with band energies (8 atoms, 48 k-points, bands at 112 k-points): 6 s on 16 vCPUs (Intel Xeon).", "Our DFT code, r²SCAN+rVV10 single point with band energies (8 atoms, 48 k-points, bands at 49 k-points): 9 s on 4 vCPUs (Intel Xeon).", "Our DFT code, r²SCAN+rVV10 single point with band energies (8 atoms, 32 k-points, bands at 12 k-points): 12 s on 4 vCPUs (Intel Xeon).", "Our DFT code, r²SCAN+rVV10+SOC single point with band energies (8 atoms, 32 k-points, bands at 12 k-points, with a search for the band edges over many further k-points): 79 s on 4 vCPUs (Intel Xeon).", "Together these used 11 vCPU-minutes."]}}